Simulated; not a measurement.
{"formula": "PbHfO3", "space_group": "Pbam", "property": "elastic stiffness", "method": {"name": "r²SCAN, from the stresses under strains of about 1% with the atoms relaxed, at 0 K", "program": "dft", "known_error": "In our tests of r²SCAN on semiconductors and insulators without moments, the bulk modulus was typically 6% from the measured one (167 crystals), and the shear modulus 4%, mostly too high (57)."}, "notes": ["The constants are the independent ones, in Voigt's notation, with x along a and y in the plane of a and b.", "The first three moduli are a polycrystal's, as Hill's means of Reuss's and Voigt's bounds, and they give the sound speeds and the Debye temperature. The hydrostatic bulk modulus is a single crystal's, in the limit of zero pressure. The minimum conductivity is Cahill's estimate of what vibrations alone would carry in the same solid fully disordered, at high temperature, and isn't the crystal's.", "An elastically stable crystal can still have unstable vibrations.", "The values leave out spin–orbit coupling.", "The remaining notes are on the crystal's structure and ground state.", "The gap in r²SCAN is typically 20 to 30% too narrow, by our tests.", "With spin–orbit coupling a gap in r²SCAN is usually too narrow, so it needn't be nearer the real one than the gap without."], "caution": "The crystal's structure or ground state is in some doubt; see the notes after the results.", "values": {"bulk_modulus_GPa": 135, "shear_modulus_GPa": 78.9, "young_modulus_GPa": 198, "poisson_ratio": 0.26, "elastically_stable": true, "elastic_constants_GPa": {"C11": 201, "C12": 87.4, "C13": 64.2, "C22": 276, "C23": 95.2, "C33": 261, "C44": 77.9, "C55": 69.9, "C66": 85.6}, "density_g_per_cm3": 10.2, "hydrostatic_bulk_modulus_GPa": 133, "bulk_modulus_bounds_GPa": [133, 137], "shear_modulus_bounds_GPa": [78.3, 79.5], "universal_anisotropy_index": 0.11, "bulk_over_shear_modulus": 1.71, "young_moduli_along_x_y_z_GPa": [168, 220, 221], "linear_compressibilities_along_x_y_z_per_TPa": [3.48, 1.71, 2.35], "longitudinal_sound_speed_km_per_s": 4.85, "transverse_sound_speed_km_per_s": 2.78, "mean_sound_speed_km_per_s": 3.09, "debye_temperature_K": 380, "minimum_lattice_thermal_conductivity_W_per_m_K": 0.99}, "measured": ["Measured: bulk modulus 142 GPa (orthorhombic perovskite)."], "structure": {"cell": {"a": 5.87, "b": 11.733, "c": 8.186}, "sites": [["Pb", "4g", 0.2061, 0.1301, 0], ["Pb", "4h", 0.1999, 0.1243, 0.5], ["Hf", "8i", 0.2413, 0.3761, 0.2504], ["O", "4e", 0, 0, 0.2928], ["O", "4f", 0, 0.5, 0.2685], ["O", "4g", 0.2039, 0.9018, 0], ["O", "4h", 0.2273, 0.8465, 0.5], ["O", "8i", 0.0285, 0.2394, 0.2221]], "relaxed_in": "r²SCAN", "starting_structure": "a measured one from the Crystallography Open Database"}, "ground_state": {"method": "r²SCAN", "program": "dft", "energy_above_hull_meV_per_atom": 19, "magnetic_order": "none"}, "notes_on_the_results": {"notes": ["The remaining notes are on the crystal's structure and ground state.", "The ground state's band edges weren't searched for again with spin–orbit coupling, so its gap with that may be too wide."]}, "run_times": {"this_property": ["r²SCAN relaxation in a fixed cell for the elastic constants (40 atoms, 36 k-points, 6 steps): 43 s on 16 vCPUs (AMD EPYC).", "r²SCAN relaxation in a fixed cell for the elastic constants, 2 runs (40 atoms, 36 k-points, 6 steps): 4.0 to 6.7 min each on 4 vCPUs.", "r²SCAN relaxation in a fixed cell for the elastic constants, 3 runs (40 atoms, 36 k-points, 6 steps): 5 s each on one H100 GPU, summing to 14 s.", "r²SCAN relaxation in a fixed cell for the elastic constants (40 atoms, 36 k-points, 4 steps): 59 s on 16 vCPUs (Intel Xeon).", "Together these used 70 vCPU-minutes and 14 s of an H100."]}}